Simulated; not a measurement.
{"title": "H• breaking the Si–Si dimer bond of (*Ge)₂(*SiH)SiH, on Si(100)-(2×1), with one H on each dimer atom", "sort": "a radical's attack on a dimer bond", "process": "chemical etching, by neutral molecules or atoms in a vacuum, with no ions, light or solvent", "equation": "(*Ge)₂(*SiH)SiH + H(g) → (*Ge)₂SiH₂ + *SiH•", "notation": "A star marks an atom that is bound to the rest of the solid, a dot a dangling bond, and (g) one molecule or atom in the gas.", "surface": "Si(100)-(2×1), with one H on each dimer atom. Ge took the place of two of the Si atoms that bind the reacting atom to the solid.", "molecules": ["H, hydrogen atom"], "series": [{"series": "A radical breaks one of a surface atom's bonds (the etchant: H; the surface: Si(100)-(2×1), with one H on each dimer atom; the site: 1; the atom's end groups: H; the atom's bonds to the solid: 3; the atom that the radical attacks: the reacting one; the atom's replaced neighbours: 2 Ge; the kind of bond: one to the solid)", "what_changes": "the bond", "here": "to *SiH (a dimer bond)"}, {"series": "A radical breaks one of a surface atom's bonds (the etchant: H; the surface: Si(100)-(2×1), with one H on each dimer atom; the site: 1; the atom's end groups: H; the atom's bonds to the solid: 3; the atom that the radical attacks: the reacting one; the kind of bond: one to the solid)", "what_changes": "the atom's replaced neighbours, and where an atom has unlike bonds the one that breaks", "here": "2 Ge, bond to *SiH (a dimer bond)"}], "method": {"slab": "The slab was cut from the bulk crystal, with 7 atomic layers and an H-capped back. The lowest 2 layers and their H are held. For this record DFT relaxed all but the 32 held atoms of the slab's 80 (Ge₂Si₅₄H₂₄), in a periodic cell of 10.87 by 10.87 Å at 90° (1.18 nm²) that is 25 Å high.", "dft": "Plane-wave PAW DFT, with a cutoff of 510 eV (around which the plane waves fade out), a 2×2 mesh of k-points shifted from Γ by 0.5 and 0.5 of a step, Gaussian smearing of 0.01 eV and a dipole correction. Each gas is one molecule in a box, at the same cutoff. Structures were converged on r²SCAN+rVV10's own forces, to 0.03 eV/Å unless a doubt says otherwise, by our optimiser, in which a learned potential only chooses the next point. Each energy is then a single point with a search for lower electronic states, magnetic ones included. The values in HSE06-D3(BJ), rev-vdW-DF2, RPBE and ωB97M-V are such single points on r²SCAN+rVV10's structures, and not those methods' own minima or saddles. RPBE has no dispersion term, so can put a state that dispersion binds, as it does a large adsorbed molecule, far too high.", "search": "Paths were searched with the potential PET-MAD (PET-MAD-S 1.6, learned from r²SCAN without spin), with D3(BJ) added. From 1 choice of reacting atoms it relaxed 101 poses with the bonds half made, tried to climb from 10 of them to saddles, and drove the bonds from 10 other starts, and found 6 paths, repeats included. The lowest paths, if any, were then tried in DFT. A lower path, or another reaction altogether, may exist. Any barrier between the gas and the path's start wasn't searched for in DFT. Beside those counts, a second search from 29 new starts, with another learned potential, offered DFT no further path. Paths that begin after some other reaction were refused. The lowest product was also sought by a second search, from new starts. Products with no other broken bond were also sought from every side of the bond. The searches for paths gave DFT none of this step. In a further try DFT led the etchant to the bond along 5 open lines, which PET-MAD had helped to choose. On a line, one of the etchant's atoms was held near points 0.2 Å apart while the rest relaxed roughly, and was then let go. Saddles were sought freely from the humps of any line that ended as asked. Of 5 starts, 2 gave the step's new bonds with no other change, and 3 took the etchant to another atom or bond. The path that is given came from that try.", "clusters": "A value “on a cluster” is the slab's in ωB97M-V, plus the named method's less ωB97M-V's on H15Ge2Si7, which is cut from each structure around the reacting atoms, with H on its 12 cut bonds. A gas is its own cluster. Those runs are the DFT code's, all-electron and scalar-relativistic, with the functionals in x2c-TZVPPall with added diffuse functions, and with no counterpoise correction. CCSD(T) is on restricted Hartree–Fock orbitals, with a frozen core and frozen natural orbitals, in x2c-TZVPPall, and MP2 adds the step to x2c-QZVPPall with diffuse functions, without extrapolating. Whatever the cluster leaves out, such as most of a molecule's binding by dispersion, stays the hybrid's. As a test of the cut, the change from r²SCAN+rVV10 to ωB97M-V in the reaction energy differs by 0.01 eV between cluster and slab, or 1% of that value.", "zero_point_terms": "They are harmonic, from the vibrations of 9 atoms at and around the reacting bonds, with all the others held.", "warnings": "The optimiser's points go through the program's interface for dynamics, which can warn of a trajectory's energy whenever the search jumps to an unrelated structure. A real change of electronic state at a given structure shows against its single point, and is then listed as a doubt."}, "known_errors": ["For five abstractions of H from silanes and germane by H or Br atoms in the gas, whose measured activation energies are 0.03 to 0.22 eV, r²SCAN+rVV10 and HSE06-D3(BJ) gave no barrier, and CCSD(T) on r²SCAN+rVV10's paths was 67% too low, so all missed our mark. The highest step of one atom's removal didn't predict the measured activation energies of eight whole etches of Si and SiO₂, and missed our mark. Three of those, all by halogens or their atoms, had a stage for which no path to a stable product was found, and the other five were off by 0.8 eV on average (about 80%).", "In a random 44 steps with a whole barrier, a harder search from another seed moved that by a mean 0.04 eV (3%), and lowered no highest saddle by over 0.05 eV, but in two it found only a barrier 0.3 or 0.5 eV (5 or 48%) higher. Of eight with a partial or stray path, it lowered one by 1.05 eV (75% of those barriers' mean). Of 11 with no barrier, it gave a saddle in one. ", "Energies are electronic ones, extrapolated to no smearing, with no zero-point, thermal or entropy terms and no spin–orbit coupling. They hold for this slab and coverage, and the slab's size wasn't varied for this case."], "doubts": ["Semilocal DFT spreads an unpaired electron too widely, which usually lowers a radical's barriers, and can remove them.", "This is the flat monohydride, whereas a wafer that was last cleaned in HF is rougher and richer in H."], "reacting_bonds": {"mechanism_searched": "The radical binds to the reacting Si atom, and the bond parts. An attack on the bond's other atom is another step.", "site_and_mechanism": "directly", "bonds_to_form": ["Si49–H81"], "bonds_to_break": ["Si49–Si52"]}, "outcome": "No barrier was found along this path. DFT followed it to the reacted state. It starts 0.05 eV below the reactants apart, with the gas's nearest atom 2.4 Å from one of the surface's. The etchant was led in along one line, and was let go 1.9 Å from the atom at which it was aimed. From any point to a later one the energy rose by no more than 0.01 eV. A free etchant may well be drawn to another atom first.", "values": [{"quantity": "barrier from the path's start to its end", "definition": "No saddle was found, in r²SCAN+rVV10. The other methods didn't test that.", "eV": {"r²SCAN+rVV10": 0.0}}, {"quantity": "reaction energy", "definition": "The energy of the path's end less that of the reactants apart. It's negative where the step releases energy. The product is the minimum in which this path ends, and may not be the lowest.", "eV": {"r²SCAN+rVV10": -1.32, "CCSD(T) on a cluster": -1.24, "HSE06-D3(BJ)": -1.25, "rev-vdW-DF2": -1.36, "RPBE": -1.1, "ωB97M-V": -1.27}, "agreement": "The slab's 4 methods with dispersion agree on the sign, and span 0.11 eV, or 8% of r²SCAN+rVV10's value. RPBE, without dispersion, has the same sign as r²SCAN+rVV10.", "zero_point_term_to_add_eV": {"r²SCAN+rVV10": 0.17}}], "notes": ["A separate search over sites and conformers found no product of this equation alone that lies more than 0.05 eV below this path's."], "states": {"about": "All of these are r²SCAN+rVV10's, unless a key names another method. An atom's number is its place in the cell, and a bonded neighbour is any atom within about 1.3 times the sum of the covalent radii, which at a saddle can be a mere contact. Energies count from the surface before the step, with any arriving gas far away. Stiff vibrations are the harmonic ones above 1300 cm⁻¹, of the atoms around the reacting bonds alone. Bader's charges are left out where their basins were doubtful, and on a slab with covalent bonds between like atoms, where their signs can mislead. Löwdin's are on another scale, and are too positive by the electrons that their orbitals miss, as their mean shows. Atoms' moments are Hirshfeld's. A slab's gap and edges are those of the whole thin slab at its k-points, surface states and underside included, so they aren't the material's own. Those points omit Γ, so they can overstate even the slab's gap, and serve only to compare states. The dipole is the whole cell's, and is positive where its positive end is on top.", "in_order": [{"state": "the surface before the step", "is": "a minimum", "lengths_Å": {"Si49–Si52": 2.4}, "stiff_vibrations_per_cm": [2155, 2163], "bonded_neighbours_Å": {"Si49": "H73 1.49, Ge48 2.39, Ge41 2.39, Si52 2.40", "Si52": "H76 1.49, Si43 2.36, Si44 2.36, Si49 2.40"}, "loewdin_charges_e": {"Si49": 0.21, "Si52": 0.15, "mean of all atoms": 0.04}, "gap_eV": {"r²SCAN+rVV10": 1.68, "HSE06-D3(BJ)": 2.11}, "band_edges_from_the_vacuum_eV": {"r²SCAN+rVV10": {"highest_filled": -5.21, "lowest_empty": -3.53}, "HSE06-D3(BJ)": {"highest_filled": -5.45, "lowest_empty": -3.34}}, "dipole_e_Å": 0.04}, {"state": "the arriving gas", "is": "an atom of H", "bonded_neighbours_Å": {"H81": "none"}, "loewdin_charges_e": {"H81": 0.0, "mean of all atoms": 0.0}, "moments_muB": {"molecule": 1.0, "H81": 1.0}}, {"state": "the path's start", "is": "no minimum, but the outer end of the line along which the etchant was led", "energy_eV": -0.05, "lengths_Å": {"Si49–H81": 3.78, "Si49–Si52": 2.4}}, {"state": "the path's end", "is": "a minimum", "energy_eV": -1.32, "lengths_Å": {"Si49–H81": 1.49, "Si49–Si52": 3.88}, "stiff_vibrations_per_cm": [2148, 2157, 2181], "bonded_neighbours_Å": {"Si49": "H73 1.49, H81 1.49, Ge41 2.38, Ge48 2.38", "Si52": "H76 1.49, Si43 2.32, Si44 2.32", "H81": "Si49 1.49"}, "loewdin_charges_e": {"Si49": 0.33, "Si52": 0.13, "H81": -0.07, "mean of all atoms": 0.04}, "moments_muB": {"cell": 1.0, "Si52": 0.61}, "gap_eV": {"r²SCAN+rVV10": 1.37, "HSE06-D3(BJ)": 1.72}, "dipole_e_Å": 0.04}]}, "structures": {"about": "Positions in Å of the reacting groups and the atoms that hold them, with the vacuum along +z. The minima and saddles are r²SCAN+rVV10's. The slab is periodic in its plane, so two bonded atoms may be printed a cell apart.", "the path's start": "Ge41 4.15 6.73 13.76; Si43 4.00 1.43 13.73; Si44 6.72 4.15 13.73; Ge48 1.42 4.01 13.76; Si49 3.25 4.91 15.00; Si52 4.95 3.21 14.96; H73 2.88 5.27 16.40; H76 5.34 2.81 16.34; H81 1.45 6.67 17.82", "the path's end": "Ge41 4.12 6.76 13.77; Si43 4.02 1.38 13.73; Si44 6.77 4.13 13.73; Ge48 1.39 4.03 13.77; Si49 2.64 5.51 15.15; Si52 5.38 2.77 15.00; H73 3.34 4.82 16.26; H76 6.09 2.06 16.11; H81 1.68 6.48 15.75"}, "run_times": ["r²SCAN+rVV10 relaxation, with the learned potential PET-MAD choosing the steps, 8 runs (80 to 81 atoms): 48 to 493 s each on 16 vCPUs (AMD EPYC, Intel Xeon).", "r²SCAN+rVV10 single point, with a search for lower electronic states, 12 runs (80 to 81 atoms): 94 to 293 s each on 16 vCPUs (AMD EPYC, Intel Xeon).", "search for the step's paths with the learned potential PET-MAD and D3(BJ), 2 runs (81 atoms): 414 to 2,315 s each on 16 vCPUs (AMD EPYC).", "starts for a second search with the learned potential PET-MAD and D3(BJ), 2 runs (81 atoms): 133 to 166 s each on 8 vCPUs (AMD EPYC).", "searches for saddles and their ends with a learned potential, and not DFT, 2 runs (81 atoms): 35 to 63 s each on one shared H100.", "r²SCAN+rVV10 relaxation of a molecule in the DFT code, with the learned potential PET-MAD choosing the steps (1 atoms): 36 s on 8 vCPUs (AMD EPYC).", "r²SCAN+rVV10 single point of a molecule in the DFT code, with a search for lower electronic states (1 atoms): 39 s on 8 vCPUs (AMD EPYC).", "r²SCAN+rVV10 search for saddles and their ends in the DFT code, with the learned potential PET-MAD choosing the steps, 2 runs (81 atoms): 528 to 3,890 s each on 16 vCPUs (AMD EPYC, Intel Xeon).", "search for the lowest product with the learned potential PET-MAD and D3(BJ) (81 atoms): 111 s on 16 vCPUs (Intel Xeon).", "rev-vdW-DF2 single point of a molecule in the DFT code, with a search for lower electronic states (1 atoms): 11 s on 8 vCPUs (AMD EPYC).", "RPBE single point of a molecule in the DFT code, with a search for lower electronic states (1 atoms): 8 s on 8 vCPUs (AMD EPYC).", "HSE06-D3(BJ) single point of a molecule in the DFT code, with a search for lower electronic states (1 atoms): 8 s on 8 vCPUs (AMD EPYC).", "ωB97M-V single point of a molecule in the DFT code, with a search for lower electronic states (1 atoms): 20 s on 8 vCPUs (AMD EPYC).", "rev-vdW-DF2 single point, with a search for lower electronic states, 4 runs (80 to 81 atoms): 47 to 89 s each on 16 vCPUs (AMD EPYC, Intel Xeon).", "RPBE single point, with a search for lower electronic states, 4 runs (80 to 81 atoms): 38 to 76 s each on 16 vCPUs (AMD EPYC, Intel Xeon).", "HSE06-D3(BJ) single point, with a search for lower electronic states, 3 runs (80 to 81 atoms): 12 to 15 s each on one H200.", "ωB97M-V single point, with a search for lower electronic states, 2 runs (80 to 81 atoms): 28 to 29 s each on one H200.", "r²SCAN+rVV10 force constants by finite differences in the DFT code, 5 runs (80 to 81 atoms): 316 to 1,585 s each on 16 vCPUs (AMD EPYC, Intel Xeon).", "r²SCAN+rVV10 force constants by finite differences in the DFT code (1 atoms): 29 s on 8 vCPUs (AMD EPYC).", "single points of a molecule or a capped cluster in HSE06-D3(BJ), ωB97M-V, r²SCAN+rVV10, in a triple-zeta basis, in the DFT code, 5 runs (1 to 26 atoms): 4 to 97 s each on 8 vCPUs (AMD EPYC, Intel Xeon).", "CCSD(T) of a molecule or a capped cluster in a triple-zeta basis, with MP2 in a quadruple-zeta one, in the DFT code, 4 runs (23 to 26 atoms): 120 to 659 s each on 32 vCPUs (AMD EPYC, Intel Xeon).", "CCSD(T) of a molecule or a capped cluster in a triple-zeta basis, with MP2 in a quadruple-zeta one, in the DFT code (1 atoms): 3 s on 8 vCPUs (AMD EPYC).", "search for open lines to the bond with the learned potential PET-MAD and D3(BJ) (81 atoms): 220 s on 16 vCPUs (AMD EPYC).", "r²SCAN+rVV10 search for a direct attack in the DFT code, with the learned potential PET-MAD choosing the steps, 5 runs (81 atoms): 362 to 934 s each on 16 vCPUs (AMD EPYC, Intel Xeon).", "first guesses at the step's saddles with the learned potential PET-MAD and D3(BJ) (81 atoms): 211 s on 16 vCPUs (AMD EPYC).", "relaxations with a learned potential, and not DFT (81 atoms): 11 s on one shared H100.", "checks of the proposed structures with the learned potential PET-MAD and D3(BJ) (81 atoms): 15 s on 8 vCPUs (AMD EPYC).", "search for an intact product with the learned potential PET-MAD and D3(BJ) (81 atoms): 319 s on 16 vCPUs (AMD EPYC).", "HSE06-D3(BJ) single point, with a search for lower electronic states (81 atoms): 640 s on 16 vCPUs (Intel Xeon).", "ωB97M-V single point, with a search for lower electronic states (81 atoms): 950 s on 16 vCPUs (Intel Xeon)."]}